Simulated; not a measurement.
{"formula": "Sc2RuZnC", "space_group": "P4/mmm", "property": "electric field gradients and quadrupole couplings", "method": {"name": "r²SCAN", "program": "dft", "known_error": "In our tests on 74 crystals, 83 quadrupole couplings of various elements lay typically 10% from the measured ones, and within 25% four times in five, though small ones can be far off."}, "notes": ["The gradients are for atoms at rest. Vzz is the tensor's principal value of largest size. A coupling is the size of eQVzz/h, for the isotope's tabulated quadrupole moment Q (Stone, IAEA, INDC(NDS)-0833, 2021)."], "caution": "Some of these results are doubtful; see the notes after them.", "structure": {"cell": {"a": 4.54, "c": 3.852}, "sites": [["Sc", "2e", 0, 0.5, 0.5], ["Ru", "1a", 0, 0, 0], ["Zn", "1c", 0.5, 0.5, 0], ["C", "1b", 0, 0, 0.5]], "relaxed_in": "r²SCAN", "starting_structure": "a calculated one from the Alexandria database"}, "values": {"sites": {"Sc": {"Vzz_1e21_V_per_m2": -7.78, "asymmetry": 0.55, "Vzz_axis": "at right angles to c (towards a neighbouring C)", "isotope": "45Sc", "quadrupole_coupling_size_MHz": 41.4, "highest_NQR_line_MHz": 8.59}, "Ru": {"Vzz_1e21_V_per_m2": -23.8, "asymmetry": 0.0, "isotope": "101Ru", "quadrupole_coupling_size_MHz": 264, "highest_NQR_line_MHz": 79.3}, "Zn": {"Vzz_1e21_V_per_m2": -1.44, "asymmetry": 0.0, "isotope": "67Zn", "quadrupole_coupling_size_MHz": 4.24, "highest_NQR_line_MHz": 1.27}, "C": {"Vzz_1e21_V_per_m2": -2.6, "asymmetry": 0.0}}}, "ground_state": {"method": "r²SCAN", "program": "dft", "energy_above_hull_meV_per_atom": 29, "magnetic_order": "none"}, "notes_on_the_results": {"notes": ["At Ru, Zn and C, a coarser mesh of k-points may change the gradient by up to a quarter, or by 0.04 × 10²¹ V/m² where it is small."]}, "run_times": {"this_property": ["r²SCAN single point with electric field gradients, 2 runs (5 atoms): 16 s (2,200 k-points) and 17 s (4,950 k-points) on 4 vCPUs (AMD EPYC)."]}}